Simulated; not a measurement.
{"formula": "C3H16Cd2N2O14S3", "space_group": "P-1", "property": "effective masses", "method": {"name": "r²SCAN+rVV10 without spin–orbit coupling or phonons, as the bare bands' conductivity masses, averaged over each edge's carriers at 300 K", "program": "The DFT code and BoltzTraP2 26.3.1", "known_error": "We have no test on bands as narrow as its holes', whose masses depend strongly on the functional, and whose real carriers often hop as small polarons, while in our tests the electrons' masses of 12 semiconductors were 8% off HSE06's."}, "notes": ["A carrier's mass is the harmonic mean over directions.", "The distance to the next band is the least at one k-point, among the states within 0.1 eV of the edge.", "Values are capped at 50 mₑ. A heavier mass is only rough, and the interpolation's noise can make it far too light.", "Coordinates of k are in the reciprocal axes of the conventional cell.", "The remaining notes are on the crystal's structure and ground state.", "The gap in r²SCAN+rVV10 is typically 20 to 30% too narrow, by our tests."], "caution": "Some of these results are doubtful; see the notes after them.", "structure": {"cell": {"a": 8.183, "b": 8.587, "c": 11.136, "alpha": 83.98, "beta": 73.14, "gamma": 75.34}, "sites": [["N", "2i", 0.1391, 0.3105, 0.217], ["N", "2i", 0.3226, 0.2518, 0.8043], ["H", "2i", 0.022, 0.3659, 0.1973], ["H", "2i", 0.0506, 0.8663, 0.1083], ["H", "2i", 0.0941, -0.0048, 0.8063], ["H", "2i", 0.1636, 0.3843, 0.2729], ["H", "2i", 0.1097, 0.1936, 0.0158], ["H", "2i", 0.1233, 0.2065, 0.2702], ["H", "2i", 0.2142, 0.2324, 0.7842], ["H", "2i", 0.283, 0.3891, 0.0448], ["H", "2i", 0.2894, 0.6913, 0.126], ["H", "2i", 0.2494, 0.0389, 0.0799], ["H", "2i", 0.2871, 0.3678, 0.8357], ["H", "2i", 0.3851, 0.5733, 0.2153], ["H", "2i", 0.4038, 0.23, 0.1214], ["H", "2i", 0.4217, 0.2447, 0.7214], ["H", "2i", 0.3791, 0.011, 0.8623], ["H", "2i", 0.5052, 0.1289, 0.8999], ["Cd", "2i", 0.0499, 0.786, 0.3676], ["Cd", "2i", 0.4518, 0.7238, 0.6062], ["C", "2i", 0.28, 0.2752, 0.0978], ["C", "2i", 0.2428, 0.1535, 0.0264], ["C", "2i", 0.3734, 0.1259, 0.8979], ["S", "2i", 0.1999, 0.5027, 0.5578], ["S", "2i", 0.2578, 0.6863, 0.8745], ["S", "2i", 0.3053, 1.0021, 0.4182], ["O", "2i", 0.0384, 0.1119, 0.8112], ["O", "2i", 0.084, 0.4111, 0.6485], ["O", "2i", 0.1003, 0.671, 0.5457], ["O", "2i", 0.1477, 0.5685, 0.9039], ["O", "2i", 0.1628, 1.0056, 0.3588], ["O", "2i", 0.2048, 0.8062, 0.776], ["O", "2i", 0.2319, 0.0627, 0.5464], ["O", "2i", 0.2375, 0.7746, 0.9874], ["O", "2i", 0.2984, 0.6742, 0.2125], ["O", "2i", 0.2674, 0.4283, 0.4331], ["O", "2i", 0.3492, 0.5015, 0.6082], ["O", "2i", 0.4224, 0.0995, 0.3368], ["O", "2i", 0.4072, 0.8317, 0.4244], ["O", "2i", 0.4451, 0.6063, 0.8205]], "relaxed_in": "r²SCAN+rVV10", "starting_structure": "a measured one from the Crystallography Open Database"}, "values": {"electron_mass_mₑ": 0.79, "electron_masses_by_direction_mₑ": {"at 14° from [110]": 0.6, "at 18° from [1−10]": 0.68, "at 7° from the normal to the ab plane": 1.5}, "electron_mass_within_layers_mₑ": 0.64, "electron_density_of_states_mass_mₑ": 0.82, "effective_density_of_conduction_states_at_300_K_per_cm3": 1.9e+19, "conduction_bottom_at": "Γ", "distance_to_the_next_conduction_band_eV": 1.04, "hole_mass_mₑ": 12, "hole_masses_by_direction_mₑ": {"at 4° from [110]": 4.8, "at 12° from [1−10]": 39, "at 9° from the normal to the ab plane": "over 50"}, "hole_mass_within_layers_mₑ": 8.6, "hole_density_of_states_mass_mₑ": 12, "effective_density_of_valence_states_at_300_K_per_cm3": 9.8e+20, "valence_top_at": "near k = (0.61, 0.4, 0.27)", "distance_to_the_next_valence_band_eV": 0.0}, "ground_state": {"method": "r²SCAN+rVV10", "program": "dft", "energy_above_hull_meV_per_atom": 69, "magnetic_order": "none"}, "notes_on_the_results": {"notes": ["Holes, whose edge lies at a point near k = (0.61, 0.4, 0.27): 4.83 mₑ at 4° from [110], 38.8 at 12° from [1−10] and 120 at 9° from the normal to the ab plane, with a harmonic mean of 12.4. Within the layers the mass runs from 4.83 mₑ at 4° from [110] to 39.5 at 7° from [1−10], with a harmonic mean of 8.61. Their density-of-states mass, with all bands and valleys, is 11.5 mₑ. At the edge's own wavevector, the next band lies 0.08 eV lower. Among the states within 0.1 eV of the edge, that vertical distance falls to zero.", "HSE06 puts the valence top at zone-boundary point k = (0.5, 0.5, 0.5), so the holes' masses may differ from these."]}, "run_times": {"this_property": ["r²SCAN+rVV10 single point with band energies, 6 runs (80 atoms, 18 k-points): from 16 s (bands at 1 k-point) to 2.0 min (bands at 320 k-points) on 16 vCPUs, summing to 6.5 min.", "BoltzTraP2, band interpolation and Boltzmann transport (80 atoms, 17 bands, 549 irreducible k-points): 7 s on 4 vCPUs (AMD EPYC).", "Together these used 1.7 vCPU-hours."]}}